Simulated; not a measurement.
{"formula": "Ca3Be2(HPO4)2(PO4)2·4H2O", "space_group": "P-1", "property": "infrared spectrum", "method": {"name": "r²SCAN, from the harmonic vibrations at Γ and the Born charges", "program": "dft", "known_error": "In our tests of r²SCAN on 200 measured infrared and Raman lines of 41 crystals, half of the frequencies were within 1.6% and nine in ten within 7%, soft ones worst, but no intensity was compared with a measurement."}, "notes": ["By symmetry, the optical modes are 57Ag, seen in Raman spectra alone; and 57Au, seen in infrared spectra alone.", "Only a few kinds of bond are examined in naming a mode's motion, so it may also stretch others.", "The lines are at their harmonic, transverse frequencies. Stability away from Γ wasn't calculated. Intensities are areas, averaged over directions and for a mole of the formula as it's written. A relative one has the largest as 100, and is null where symmetry forbids the line. Only the main shares of the kinetic energy are given.", "Harmonic stretches of bonds to H lie several per cent above the real ones.", "The remaining notes are on the crystal's structure and ground state.", "The gap in r²SCAN is typically 20 to 30% too narrow, by our tests."], "structure": {"cell": {"a": 7.04, "b": 7.312, "c": 7.671, "alpha": 101.74, "beta": 94.8, "gamma": 96.66}, "sites": [["Ca", "1a", 0, 0, 0], ["Ca", "2i", 0.0237, 0.2901, 0.6087], ["Be", "2i", 0.4843, 0.7344, 0.4192], ["H", "2i", 0.1705, 0.6505, 0.0308], ["H", "2i", 0.2815, 0.8171, 0.1697], ["H", "2i", 0.2723, 0.3595, 0.9534], ["H", "2i", 0.3718, 0.4814, 0.8324], ["H", "2i", 0.5028, 0.8453, 0.8818], ["P", "2i", 0.2691, 0.3565, 0.3016], ["P", "2i", 0.3164, 0.956, 0.6989], ["O", "2i", 0.0715, 0.4148, 0.332], ["O", "2i", 0.1158, 0.0123, 0.7137], ["O", "2i", 0.1497, 0.7578, 0.1244], ["O", "2i", 0.248, 0.4466, 0.8747], ["O", "2i", 0.2676, 0.2164, 0.1215], ["O", "2i", 0.3063, 0.8056, 0.5247], ["O", "2i", 0.3185, 0.2563, 0.4569], ["O", "2i", 0.365, 0.8634, 0.8627], ["O", "2i", 0.4228, 0.5241, 0.302], ["O", "2i", 0.4739, 0.122, 0.7143]], "relaxed_in": "r²SCAN", "starting_structure": "a measured one from the Crystallography Open Database"}, "values": {"infrared_active_lines": 57, "strongest_line_cm-1": 3124, "its_intensity_km_per_mol": 4266, "total_intensity_km_per_mol": 33644, "highest_polar_longitudinal_frequency_cm-1": 3514, "lines": [{"frequency_cm-1": 40, "symmetry": "Au", "relative_intensity": 1, "raman_active": false, "kinetic_energy": "O 49%, Ca 44%"}, {"frequency_cm-1": 99, "symmetry": "Ag", "relative_intensity": null, "raman_active": true, "kinetic_energy": "O 64%, Ca 32%"}, {"frequency_cm-1": 111, "symmetry": "Au", "relative_intensity": 0, "raman_active": false, "kinetic_energy": "O 53%, Ca 40%"}, {"frequency_cm-1": 114, "symmetry": "Ag", "relative_intensity": null, "raman_active": true, "kinetic_energy": "O 68%, P 16%"}, {"frequency_cm-1": 122, "symmetry": "Ag", "relative_intensity": null, "raman_active": true, "kinetic_energy": "O 80%"}, {"frequency_cm-1": 128, "symmetry": "Ag", "relative_intensity": null, "raman_active": true, "kinetic_energy": "O 75%, P 17%"}, {"frequency_cm-1": 129, "symmetry": "Au", "relative_intensity": 2, "raman_active": false, "kinetic_energy": "O 64%, Ca 24%"}, {"frequency_cm-1": 145, "symmetry": "Ag", "relative_intensity": null, "raman_active": true, "kinetic_energy": "O 69%"}, {"frequency_cm-1": 148, "symmetry": "Au", "relative_intensity": 3, "raman_active": false, "kinetic_energy": "O 72%, P 15%"}, {"frequency_cm-1": 156, "symmetry": "Ag", "relative_intensity": null, "raman_active": true, "kinetic_energy": "O 77%"}, {"frequency_cm-1": 161, "symmetry": "Au", "relative_intensity": 3, "raman_active": false, "kinetic_energy": "O 65%, Ca 20%"}, {"frequency_cm-1": 172, "symmetry": "Ag", "relative_intensity": null, "raman_active": true, "kinetic_energy": "O 65%, P 16%"}, {"frequency_cm-1": 174, "symmetry": "Au", "relative_intensity": 0, "raman_active": false, "kinetic_energy": "O 55%, Ca 34%"}, {"frequency_cm-1": 177, "symmetry": "Ag", "relative_intensity": null, "raman_active": true, "kinetic_energy": "O 81%"}, {"frequency_cm-1": 183, "symmetry": "Au", "relative_intensity": 6, "raman_active": false, "kinetic_energy": "Ca 58%, O 30%"}, {"frequency_cm-1": 193, "symmetry": "Ag", "relative_intensity": null, "raman_active": true, "kinetic_energy": "O 60%, Ca 28%"}, {"frequency_cm-1": 194, "symmetry": "Au", "relative_intensity": 0, "raman_active": false, "kinetic_energy": "O 77%"}, {"frequency_cm-1": 199, "symmetry": "Au", "relative_intensity": 0, "raman_active": false, "kinetic_energy": "Ca 47%, O 39%"}, {"frequency_cm-1": 202, "symmetry": "Ag", "relative_intensity": null, "raman_active": true, "kinetic_energy": "O 70%"}, {"frequency_cm-1": 204, "symmetry": "Au", "relative_intensity": 2, "raman_active": false, "kinetic_energy": "O 79%", "motion": "shifts H₂O groups"}, {"frequency_cm-1": 206, "symmetry": "Ag", "relative_intensity": null, "raman_active": true, "kinetic_energy": "O 80%"}, {"frequency_cm-1": 210, "symmetry": "Ag", "relative_intensity": null, "raman_active": true, "kinetic_energy": "O 75%, P 16%"}, {"frequency_cm-1": 218, "symmetry": "Au", "relative_intensity": 7, "raman_active": false, "kinetic_energy": "O 68%, Ca 23%"}, {"frequency_cm-1": 222, "symmetry": "Ag", "relative_intensity": null, "raman_active": true, "kinetic_energy": "O 59%, Ca 20%, P 17%"}, {"frequency_cm-1": 226, "symmetry": "Au", "relative_intensity": 2, "raman_active": false, "kinetic_energy": "O 68%, Ca 23%"}, {"frequency_cm-1": 232, "symmetry": "Au", "relative_intensity": 6, "raman_active": false, "kinetic_energy": "O 65%, Ca 28%"}, {"frequency_cm-1": 234, "symmetry": "Ag", "relative_intensity": null, "raman_active": true, "kinetic_energy": "O 71%"}, {"frequency_cm-1": 241, "symmetry": "Au", "relative_intensity": 1, "raman_active": false, "kinetic_energy": "O 67%, Ca 23%"}, {"frequency_cm-1": 242, "symmetry": "Ag", "relative_intensity": null, "raman_active": true, "kinetic_energy": "O 73%, Ca 20%"}, {"frequency_cm-1": 247, "symmetry": "Au", "relative_intensity": 1, "raman_active": false, "kinetic_energy": "O 72%, Ca 15%"}, {"frequency_cm-1": 257, "symmetry": "Ag", "relative_intensity": null, "raman_active": true, "kinetic_energy": "O 56%, Ca 30%"}, {"frequency_cm-1": 261, "symmetry": "Ag", "relative_intensity": null, "raman_active": true, "kinetic_energy": "O 72%"}, {"frequency_cm-1": 270, "symmetry": "Ag", "relative_intensity": null, "raman_active": true, "kinetic_energy": "O 76%"}, {"frequency_cm-1": 271, "symmetry": "Au", "relative_intensity": 3, "raman_active": false, "kinetic_energy": "O 79%"}, {"frequency_cm-1": 276, "symmetry": "Ag", "relative_intensity": null, "raman_active": true, "kinetic_energy": "O 73%, Ca 18%", "motion": "shifts H₂O groups"}, {"frequency_cm-1": 276, "symmetry": "Au", "relative_intensity": 3, "raman_active": false, "kinetic_energy": "O 69%, Ca 26%"}, {"frequency_cm-1": 281, "symmetry": "Au", "relative_intensity": 3, "raman_active": false, "kinetic_energy": "O 81%"}, {"frequency_cm-1": 304, "symmetry": "Au", "relative_intensity": 5, "raman_active": false, "kinetic_energy": "O 65%, Ca 28%"}, {"frequency_cm-1": 312, "symmetry": "Ag", "relative_intensity": null, "raman_active": true, "kinetic_energy": "O 82%", "motion": "shifts H₂O groups"}, {"frequency_cm-1": 322, "symmetry": "Au", "relative_intensity": 2, "raman_active": false, "kinetic_energy": "O 70%, Ca 25%"}, {"frequency_cm-1": 335, "symmetry": "Ag", "relative_intensity": null, "raman_active": true, "kinetic_energy": "O 79%, P 18%"}, {"frequency_cm-1": 343, "symmetry": "Au", "relative_intensity": 1, "raman_active": false, "kinetic_energy": "O 73%, Ca 15%"}, {"frequency_cm-1": 384, "symmetry": "Au", "relative_intensity": 0, "raman_active": false, "kinetic_energy": "O 93%"}, {"frequency_cm-1": 405, "symmetry": "Ag", "relative_intensity": null, "raman_active": true, "kinetic_energy": "O 93%"}, {"frequency_cm-1": 406, "symmetry": "Au", "relative_intensity": 0, "raman_active": false, "kinetic_energy": "O 90%"}, {"frequency_cm-1": 427, "symmetry": "Ag", "relative_intensity": null, "raman_active": true, "kinetic_energy": "O 93%"}, {"frequency_cm-1": 439, "symmetry": "Au", "relative_intensity": 5, "raman_active": false, "kinetic_energy": "O 86%"}, {"frequency_cm-1": 449, "symmetry": "Ag", "relative_intensity": null, "raman_active": true, "kinetic_energy": "O 85%"}, {"frequency_cm-1": 468, "symmetry": "Au", "relative_intensity": 3, "raman_active": false, "kinetic_energy": "O 88%"}, {"frequency_cm-1": 472, "symmetry": "Ag", "relative_intensity": null, "raman_active": true, "kinetic_energy": "O 60%, Be 23%, P 16%"}, {"frequency_cm-1": 498, "symmetry": "Ag", "relative_intensity": null, "raman_active": true, "kinetic_energy": "O 74%"}, {"frequency_cm-1": 507, "symmetry": "Au", "relative_intensity": 9, "raman_active": false, "kinetic_energy": "O 60%, P 19%"}, {"frequency_cm-1": 512, "symmetry": "Ag", "relative_intensity": null, "raman_active": true, "kinetic_energy": "O 71%, P 19%"}, {"frequency_cm-1": 527, "symmetry": "Au", "relative_intensity": 9, "raman_active": false, "kinetic_energy": "O 73%, P 20%"}, {"frequency_cm-1": 536, "symmetry": "Ag", "relative_intensity": null, "raman_active": true, "kinetic_energy": "O 61%, H 21%, P 16%"}, {"frequency_cm-1": 536, "symmetry": "Au", "relative_intensity": 14, "raman_active": false, "kinetic_energy": "O 72%, P 17%"}, {"frequency_cm-1": 546, "symmetry": "Au", "relative_intensity": 12, "raman_active": false, "kinetic_energy": "O 64%, P 22%"}, {"frequency_cm-1": 550, "symmetry": "Au", "relative_intensity": 7, "raman_active": false, "kinetic_energy": "O 65%, P 23%"}, {"frequency_cm-1": 552, "symmetry": "Ag", "relative_intensity": null, "raman_active": true, "kinetic_energy": "O 66%, P 17%, H 16%"}, {"frequency_cm-1": 564, "symmetry": "Ag", "relative_intensity": null, "raman_active": true, "kinetic_energy": "O 61%, H 23%"}, {"frequency_cm-1": 579, "symmetry": "Ag", "relative_intensity": null, "raman_active": true, "kinetic_energy": "O 53%, H 33%"}, {"frequency_cm-1": 589, "symmetry": "Au", "relative_intensity": 0, "raman_active": false, "kinetic_energy": "H 78%, O 19%", "motion": "turns H₂O groups"}, {"frequency_cm-1": 599, "symmetry": "Au", "relative_intensity": 11, "raman_active": false, "kinetic_energy": "H 89%", "motion": "turns H₂O groups"}, {"frequency_cm-1": 599, "symmetry": "Ag", "relative_intensity": null, "raman_active": true, "kinetic_energy": "O 65%, H 18%"}, {"frequency_cm-1": 642, "symmetry": "Ag", "relative_intensity": null, "raman_active": true, "kinetic_energy": "H 82%, O 16%", "motion": "turns H₂O groups"}, {"frequency_cm-1": 650, "symmetry": "Au", "relative_intensity": 8, "raman_active": false, "kinetic_energy": "O 67%, P 26%"}, {"frequency_cm-1": 704, "symmetry": "Au", "relative_intensity": 34, "raman_active": false, "kinetic_energy": "Be 59%, O 22%, H 17%", "motion": "stretches Be–O"}, {"frequency_cm-1": 712, "symmetry": "Ag", "relative_intensity": null, "raman_active": true, "kinetic_energy": "Be 51%, H 27%, O 19%", "motion": "stretches Be–O"}, {"frequency_cm-1": 728, "symmetry": "Au", "relative_intensity": 20, "raman_active": false, "kinetic_energy": "Be 57%, H 21%, O 16%", "motion": "stretches Be–O"}, {"frequency_cm-1": 746, "symmetry": "Au", "relative_intensity": 5, "raman_active": false, "kinetic_energy": "H 76%", "motion": "turns H₂O groups"}, {"frequency_cm-1": 751, "symmetry": "Ag", "relative_intensity": null, "raman_active": true, "kinetic_energy": "H 85%", "motion": "turns H₂O groups"}, {"frequency_cm-1": 772, "symmetry": "Au", "relative_intensity": 17, "raman_active": false, "kinetic_energy": "H 65%, O 19%"}, {"frequency_cm-1": 773, "symmetry": "Ag", "relative_intensity": null, "raman_active": true, "kinetic_energy": "Be 49%, O 34%", "motion": "stretches Be–O"}, {"frequency_cm-1": 787, "symmetry": "Au", "relative_intensity": 10, "raman_active": false, "kinetic_energy": "H 58%, Be 18%, O 17%"}, {"frequency_cm-1": 807, "symmetry": "Ag", "relative_intensity": null, "raman_active": true, "kinetic_energy": "Be 35%, H 33%, O 24%", "motion": "stretches Be–O"}, {"frequency_cm-1": 820, "symmetry": "Ag", "relative_intensity": null, "raman_active": true, "kinetic_energy": "H 69%, Be 16%"}, {"frequency_cm-1": 822, "symmetry": "Au", "relative_intensity": 7, "raman_active": false, "kinetic_energy": "H 61%, Be 22%, O 15%", "motion": "turns H₂O groups"}, {"frequency_cm-1": 837, "symmetry": "Ag", "relative_intensity": null, "raman_active": true, "kinetic_energy": "H 71%, Be 18%", "motion": "turns H₂O groups"}, {"frequency_cm-1": 842, "symmetry": "Au", "relative_intensity": 6, "raman_active": false, "kinetic_energy": "H 67%, Be 18%", "motion": "turns H₂O groups"}, {"frequency_cm-1": 874, "symmetry": "Ag", "relative_intensity": null, "raman_active": true, "kinetic_energy": "H 86%"}, {"frequency_cm-1": 907, "symmetry": "Au", "relative_intensity": 26, "raman_active": false, "kinetic_energy": "H 78%, O 16%", "motion": "turns H₂O groups"}, {"frequency_cm-1": 909, "symmetry": "Ag", "relative_intensity": null, "raman_active": true, "kinetic_energy": "H 61%, O 24%", "motion": "turns H₂O groups"}, {"frequency_cm-1": 952, "symmetry": "Au", "relative_intensity": 3, "raman_active": false, "kinetic_energy": "O 67%, P 17%", "motion": "stretches P–O"}, {"frequency_cm-1": 953, "symmetry": "Ag", "relative_intensity": null, "raman_active": true, "kinetic_energy": "O 73%", "motion": "stretches P–O"}, {"frequency_cm-1": 1001, "symmetry": "Ag", "relative_intensity": null, "raman_active": true, "kinetic_energy": "O 75%, P 18%", "motion": "stretches P–O"}, {"frequency_cm-1": 1010, "symmetry": "Au", "relative_intensity": 20, "raman_active": false, "kinetic_energy": "O 73%, P 16%", "motion": "stretches P–O"}, {"frequency_cm-1": 1012, "symmetry": "Au", "relative_intensity": 14, "raman_active": false, "kinetic_energy": "O 63%, P 35%", "motion": "stretches P–O"}, {"frequency_cm-1": 1022, "symmetry": "Ag", "relative_intensity": null, "raman_active": true, "kinetic_energy": "O 65%, P 29%", "motion": "stretches P–O"}, {"frequency_cm-1": 1035, "symmetry": "Ag", "relative_intensity": null, "raman_active": true, "kinetic_energy": "O 69%, P 26%", "motion": "stretches P–O"}, {"frequency_cm-1": 1035, "symmetry": "Au", "relative_intensity": 32, "raman_active": false, "kinetic_energy": "O 67%, P 20%", "motion": "stretches P–O"}, {"frequency_cm-1": 1059, "symmetry": "Au", "relative_intensity": 58, "raman_active": false, "kinetic_energy": "O 65%, P 30%", "motion": "stretches P–O"}, {"frequency_cm-1": 1061, "symmetry": "Ag", "relative_intensity": null, "raman_active": true, "kinetic_energy": "O 60%, P 37%", "motion": "stretches P–O"}, {"frequency_cm-1": 1082, "symmetry": "Au", "relative_intensity": 67, "raman_active": false, "kinetic_energy": "O 58%, P 39%", "motion": "stretches P–O"}, {"frequency_cm-1": 1089, "symmetry": "Ag", "relative_intensity": null, "raman_active": true, "kinetic_energy": "O 56%, P 38%", "motion": "stretches P–O"}, {"frequency_cm-1": 1090, "symmetry": "Au", "relative_intensity": 3, "raman_active": false, "kinetic_energy": "O 56%, P 41%", "motion": "stretches P–O"}, {"frequency_cm-1": 1111, "symmetry": "Ag", "relative_intensity": null, "raman_active": true, "kinetic_energy": "O 56%, P 41%", "motion": "stretches P–O"}, {"frequency_cm-1": 1143, "symmetry": "Ag", "relative_intensity": null, "raman_active": true, "kinetic_energy": "O 56%, P 33%", "motion": "stretches P–O"}, {"frequency_cm-1": 1163, "symmetry": "Au", "relative_intensity": 5, "raman_active": false, "kinetic_energy": "O 61%, P 33%", "motion": "stretches P–O"}, {"frequency_cm-1": 1221, "symmetry": "Ag", "relative_intensity": null, "raman_active": true, "kinetic_energy": "H 81%", "motion": "turns OH groups"}, {"frequency_cm-1": 1236, "symmetry": "Au", "relative_intensity": 8, "raman_active": false, "kinetic_energy": "H 83%", "motion": "turns OH groups"}, {"frequency_cm-1": 1636, "symmetry": "Au", "relative_intensity": 6, "raman_active": false, "kinetic_energy": "H 94%", "motion": "bends H₂O groups"}, {"frequency_cm-1": 1656, "symmetry": "Ag", "relative_intensity": null, "raman_active": true, "kinetic_energy": "H 94%", "motion": "bends H₂O groups"}, {"frequency_cm-1": 1682, "symmetry": "Au", "relative_intensity": 5, "raman_active": false, "kinetic_energy": "H 94%", "motion": "bends H₂O groups"}, {"frequency_cm-1": 1694, "symmetry": "Ag", "relative_intensity": null, "raman_active": true, "kinetic_energy": "H 94%", "motion": "bends H₂O groups"}, {"frequency_cm-1": 3111, "symmetry": "Ag", "relative_intensity": null, "raman_active": true, "kinetic_energy": "H 94%", "motion": "stretches O–H"}, {"frequency_cm-1": 3124, "symmetry": "Au", "relative_intensity": 100, "raman_active": false, "kinetic_energy": "H 93%", "motion": "stretches O–H"}, {"frequency_cm-1": 3377, "symmetry": "Au", "relative_intensity": 39, "raman_active": false, "kinetic_energy": "H 95%", "motion": "stretches O–H"}, {"frequency_cm-1": 3379, "symmetry": "Ag", "relative_intensity": null, "raman_active": true, "kinetic_energy": "H 95%", "motion": "stretches O–H"}, {"frequency_cm-1": 3441, "symmetry": "Ag", "relative_intensity": null, "raman_active": true, "kinetic_energy": "H 94%", "motion": "stretches O–H"}, {"frequency_cm-1": 3449, "symmetry": "Au", "relative_intensity": 64, "raman_active": false, "kinetic_energy": "H 95%", "motion": "stretches O–H"}, {"frequency_cm-1": 3458, "symmetry": "Au", "relative_intensity": 53, "raman_active": false, "kinetic_energy": "H 94%", "motion": "stretches O–H"}, {"frequency_cm-1": 3459, "symmetry": "Ag", "relative_intensity": null, "raman_active": true, "kinetic_energy": "H 94%", "motion": "stretches O–H"}, {"frequency_cm-1": 3483, "symmetry": "Ag", "relative_intensity": null, "raman_active": true, "kinetic_energy": "H 94%", "motion": "stretches O–H"}, {"frequency_cm-1": 3491, "symmetry": "Au", "relative_intensity": 55, "raman_active": false, "kinetic_energy": "H 94%", "motion": "stretches O–H"}]}, "ground_state": {"method": "r²SCAN", "program": "dft", "energy_above_hull_meV_per_atom": 0, "magnetic_order": "none"}, "notes_on_the_results": {"notes": ["The Born charges, as means over directions and each element's atoms, are 2.41 for Ca, 1.97 for Be, 0.63 for H, 3.33 for P and −1.54 for O. A line's dipole needn't follow from the mean Born charges, since their principal values run from 0.24 to 1.45 for H and from −2.64 to −0.84 for O."]}, "run_times": {"this_property": ["r²SCAN DFPT Γ-point phonons, permittivity and Born charges with their ground state (39 atoms, 36 k-points, further k-points of its own for the field's response): 3.2 min on 16 vCPUs (Intel Xeon)."]}}